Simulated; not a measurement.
{"formula": "Na2Dy2B2TeO10", "space_group": "P2_1/c", "property": "lattice thermal conductivity", "of": {"temperature_K": 600}, "method": {"name": "the phonons' Boltzmann equation with three-phonon, four-phonon and isotope scattering, and wave-like tunnelling between branches, on forces from r²SCAN", "program": "Our DFT code, phono3py 4.13 and FourPhonon 1.3, with our own scripts for the force constants", "known_error": "In our test of r²SCAN near 300 K on 7 crystals with such strongly damped phonons, it was typically a factor of 1.4 from the measured value, and mostly too low."}, "notes": ["The crystal is taken as perfectly ordered, and any mixing of its elements on one kind of site, as in a solid solution, would usually lower the conductivity, and greatly if their masses differ widely.", "The conductivity is a mean over directions, for the perfect lattice as it is at 0 K, whether or not that survives to this temperature.", "The force constants were fitted to the forces in 70 randomly displaced supercells, with Born charges found by perturbation theory in our DFT code with r²SCAN.", "The strongest bonds set the cubic forces' share, which says little of a loosely held atom.", "The carriers' medians are weighted by the heat that each mode carries, and that of the free path needn't be the product of the other two. These medians follow whichever modes still carry the heat, so more scattering can raise them.", "Branches are counted from the lowest at each wavevector.", "The phonons' mesh has 175 wavevectors, and a listed mode's share of the heat is that of all its equivalent wavevectors together. The modes nearest Γ also stand for the longer waves that the mesh misses, so their shares, and those of the lowest frequencies, depend on the mesh. The four-phonon rates are sampled at random, so the lifetime and share of a mode that is scattered mostly that way can be far off.", "Tunnelling between branches is in the conductivity, and is left out of the shares of the heat and of the medians.", "The 4f levels of Dy, which scatter phonons and hold heat in a real crystal, are left out.", "Wavevectors q are in the reciprocal axes of the conventional cell.", "Our tests of these vibrations against measurement had no crystal with a partly filled 4f shell in the core.", "The values leave out spin–orbit coupling.", "The remaining notes are on the crystal's structure and ground state.", "Dy is calculated as trivalent, with its 4f electrons held in the core, so their moment and levels are left out. Its PAW file is pslibrary's, regenerated with an added f projector that was set by agreement with VASP.", "The gap in r²SCAN is usually too narrow, but the 4f levels that are left out, above all Pr's and Tb's, can really lie inside a wide gap, and make the real one narrower still.", "The ground state's values with spin–orbit coupling are our DFT code's without it, plus the changes that VASP finds in r²SCAN, since our DFT code can't add it with our PAW files that hold 4f electrons in the core."], "caution": "Some of these results are doubtful; see the notes after them.", "structure": {"cell": {"a": 6.29, "b": 9.949, "c": 6.735, "beta": 103.93}, "sites": [["Na", "4e", 0.412, 0.11, 0.832], ["Dy", "4e", 0.1261, 0.6672, 0.0224], ["B", "4e", 0.337, 0.0997, 0.3708], ["Te", "2a", 0, 0, 0], ["O", "4e", 0.0089, 0.1493, 0.8235], ["O", "4e", 0.1589, 0.6162, 0.3636], ["O", "4e", 0.2005, 0.0605, 0.4903], ["O", "4e", 0.2914, 0.0591, 0.1631], ["O", "4e", 0.4825, 0.6745, 0.0587]], "relaxed_in": "r²SCAN", "starting_structure": "a calculated one from the Materials Project"}, "values": {"conductivity_W_per_m_K": 1.8, "conductivity_by_axis_W_per_m_K": {"a": 1.5, "b": 1.9, "c": 2.2}, "principal_conductivities_W_per_m_K": [1.4, 1.9, 2.2], "isotopically_pure_conductivity_W_per_m_K": 1.9, "conductivity_in_100_nm_grains_W_per_m_K": 1.6, "conductivity_by_axis_within_one_100_nm_grain_W_per_m_K": {"a": 1.3, "b": 1.6, "c": 1.9}, "frequency_below_which_heat_is_carried_in_100_nm_grains_cm-1": {"50%": 61, "90%": 423}, "percent_of_heat_by_the_lowest_three_branches_in_100_nm_grains": 68, "lattice_thermal_diffusivity_mm2_per_s": 0.6, "isochoric_heat_capacity_MJ_per_m3_K": 3.04, "heat_carriers": {"median_free_path_nm": 14, "median_speed_km_per_s": 2.7, "median_lifetime_ps": 4.0, "percent_of_heat_capacity_that_carries_half_the_heat": 0.46}, "frequency_below_which_heat_is_carried_cm-1": {"50%": 55, "90%": 316}, "percent_of_heat_by_frequency_cm-1": {"0 to 100": 82, "100 to 200": 7, "200 to 300": 1, "300 to 400": 1, "400 to 500": 3, "500 to 600": 0, "600 to 700": 3, "over 700": 2}, "percent_of_heat_by_branch": {"1": 28, "2": 25, "3": 21, "4": 5, "5": 2, "6": 1, "7 to 102": 19}, "modes_that_carry_the_most_heat": [{"branch": 3, "at": "q = (0, 1/5, 0)", "equivalent_wavevectors": 2, "frequency_cm-1": 39, "speed_km_per_s": 5.6, "lifetime_ps": 13, "percent_of_heat": 5.0}, {"branch": 1, "at": "q = (0, 1/5, 0)", "equivalent_wavevectors": 2, "frequency_cm-1": 19, "speed_km_per_s": 2.8, "lifetime_ps": 47, "percent_of_heat": 4.5}, {"branch": 3, "at": "q = (0, 0, 1/5)", "equivalent_wavevectors": 2, "frequency_cm-1": 62, "speed_km_per_s": 5.9, "lifetime_ps": 5.3, "percent_of_heat": 3.6}, {"branch": 3, "at": "q = (1/7, 0, −1/5)", "equivalent_wavevectors": 2, "frequency_cm-1": 69, "speed_km_per_s": 5.9, "lifetime_ps": 4.1, "percent_of_heat": 2.5}, {"branch": 1, "at": "q = (1/7, 1/5, 0)", "equivalent_wavevectors": 4, "frequency_cm-1": 25, "speed_km_per_s": 2.5, "lifetime_ps": 15, "percent_of_heat": 2.4}, {"branch": 2, "at": "q = (0, 1/5, 1/5)", "equivalent_wavevectors": 4, "frequency_cm-1": 43, "speed_km_per_s": 3.3, "lifetime_ps": 7.2, "percent_of_heat": 2.4}, {"branch": 1, "at": "q = (1/7, 0, −1/5)", "equivalent_wavevectors": 2, "frequency_cm-1": 32, "speed_km_per_s": 2.9, "lifetime_ps": 16, "percent_of_heat": 2.4}, {"branch": 2, "at": "q = (0, 0, 1/5)", "equivalent_wavevectors": 2, "frequency_cm-1": 31, "speed_km_per_s": 2.9, "lifetime_ps": 14, "percent_of_heat": 2.4}], "heat_capacity_weighted_anharmonic_linewidth_percent_of_frequency": 5.4, "cubic_forces_at_classical_thermal_displacements_percent_of_harmonic": 20, "four_phonon_percent_of_heat_carrying_phonons_scattering": 16, "tunnelling_percent_of_conductivity": 28}, "ground_state": {"method": "r²SCAN", "program": "our DFT code", "energy_above_hull_meV_per_atom": 0, "magnetic_order_without_4f_moments": "none"}, "notes_on_the_results": {"notes": ["The direction of the lowest principal value lies 5° from the normal to b and c.", "The conductivity would be 16% higher without four-phonon scattering, and unchanged in the relaxation-time approximation.", "Our own correction for the longest sound waves, which phono3py's mesh samples poorly, gives 13% of the conductivity.", "The grains' walls are taken to scatter every phonon. The conductivity in grains includes 0.51 W/(m K) of tunnelling, which was calculated again with the walls' scattering added to the modes' widths. The values by axis within one grain include tunnelling.", "Tunnelling isn't calculated again for the mean values without four-phonon scattering and with one isotope of each element, but is held at 0.51 W/(m K).", "By the fitted force constants, the lowest optical mode at Γ is 69 cm⁻¹, with 44% of its kinetic energy on Dy, 33% on Na and 14% on O; and the lowest mode of the waves that double the cell, at q = (1/2, 0, 0), is 43 cm⁻¹, moving the atoms mostly along c, with 53% of its kinetic energy on Dy, 21% on O and 20% on Te. A mode can be low because its atoms are heavy, so these shares needn't show which atom is held most loosely.", "At 600 K its phonons are strongly damped. Heat then also shifts their frequencies, which is left out, and can change the value by a third or more.", "A separate calculation of its harmonic spectrum, by frozen waves, found no imaginary mode at its own wavevectors."]}, "run_times": {"this_property": ["Drawing of randomly displaced supercells: 4 s on 4 vCPUs (AMD EPYC).", "Our DFT code, r²SCAN single point, 74 runs: from 7 s (102 atoms, 2 k-points) to 60 s (170 atoms, 6 k-points) on 16 vCPUs, summing to 32 min.", "Our DFT code, r²SCAN DFPT permittivity and Born charges with their ground state (34 atoms, 24 k-points, 32-point k-mesh for the field's response in a reduced basis): 7.5 min on 16 vCPUs (Intel Xeon).", "phono3py and FourPhonon, phonon Boltzmann transport with three-phonon scattering and randomly sampled four-phonon processes, after a fit of force constants to given forces (34 atoms, 175 three-phonon q-points): 15 min on 16 vCPUs (Intel Xeon).", "Together these used 14 vCPU-hours."]}}